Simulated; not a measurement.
{"formula": "Sc2Zr4In3N3", "space_group": "C2/c", "property": "orbital make-up of the electronic states", "method": {"name": "r²SCAN, with Löwdin's projections of the states", "program": "our DFT code", "known_error": "In our tests on 61 crystals, our DFT code and VASP agreed within 0.05 eV on a centre and 1 point on a share nine times in ten, but another choice of orbitals often changes a share by 10 to 60% of itself, and typically moves a centre by 0.1 eV, or by 0.3 for an early metal's d and 0.7 for a metal's p."}, "notes": ["Our DFT code projects the states on free atoms' orbitals, made orthogonal by Löwdin's method, and our own script averages over energy, so counts and shares are approximate.", "A shell's centre is the mean energy of the middle 80% of its filled states, over all its element's atoms, and its marks are the means around their 10% and 90% points. Its count includes its share of the bonds, so a formally empty shell has one too.", "What a shell has below the lowest energy that is counted, as in the 2s bands of N, O and F, is left out, so its count can be short.", "Energies are from the Fermi level, and states are counted down to −12 eV, or −17 for In 5s. A shell may have gaps between its marks, so its centre is a mean and needn't be a level. Weight in a distant band can pull a mark far out, and the centre too.", "Densities of states are of both spins, and are converged to about 5%, except beside narrow peaks and in dips. Those at the Fermi level are averaged over about 0.1 eV, so beside a steep edge they take in its tail.", "The rest of the states lies in shells that aren't named, such as most elements' outer s, or in no orbital, as between the atoms. Most metals' empty p shells aren't projected on, so their neighbours' counts and shares take in part of that weight.", "The d shell of Sc is wide enough to take in part of the neighbours' states, so its weight in the filled states and at the Fermi level can be too high.", "These states are calculated without spin–orbit coupling, which would split In 5p."], "values": {"filled_shells": {"Sc 3d": {"electrons_per_atom": 1.7, "centre_eV": -2.47, "lower_mark_eV": -5.5, "upper_mark_eV": -0.5}, "Zr 4d": {"electrons_per_atom": 2.7, "centre_eV": -2.72, "lower_mark_eV": -5.7, "upper_mark_eV": -0.6}, "In 5s": {"electrons_per_atom": 1.2, "centre_eV": -5.54, "lower_mark_eV": -8.2, "upper_mark_eV": -2.5}, "In 5p": {"electrons_per_atom": 2.3, "centre_eV": -2.57, "lower_mark_eV": -6.5, "upper_mark_eV": -1.0}, "N 2p": {"electrons_per_atom": 4.1, "centre_eV": -5.05, "lower_mark_eV": -5.9, "upper_mark_eV": -4.1}}, "states_at_the_fermi_level_per_eV_per_atom": 0.25, "mean_states_per_eV_per_atom_in_ranges_from_the_fermi_level": {"−1.5 to 0 eV": 0.49, "−0.3 to 0 eV": 0.25, "0 to 0.3 eV": 0.3, "0 to 1.5 eV": 0.47}, "shares_at_the_fermi_level_percent": {"Zr 4d": 55, "Sc 3d": 22, "In 5p": 13, "N 2p": 3, "In 5s": 2, "the rest": 5}, "states_at_the_fermi_level_per_eV_per_atom_of_its_element": {"Sc 3d": 0.33, "Zr 4d": 0.41, "In 5s": 0.024, "In 5p": 0.13, "N 2p": 0.029}}, "structure": {"cell": {"a": 9.916, "b": 5.73, "c": 15.071, "beta": 102.6}, "sites": [["Sc", "8f", 0.055, 0.0822, 0.9183], ["Zr", "8f", 0.11, 0.4151, 0.0814], ["Zr", "8f", 0.224, 0.4174, 0.4186], ["In", "4e", 0, 0.5828, 0.25], ["In", "8f", 0.1674, 0.0845, 0.2504], ["N", "4c", 0.25, 0.25, 0], ["N", "8f", 0.0826, 0.2476, 0.5]], "relaxed_in": "r²SCAN", "starting_structure": "a calculated one from the Open Quantum Materials Database"}, "ground_state": {"method": "r²SCAN", "program": "our DFT code", "energy_above_hull_meV_per_atom": 8, "magnetic_order": "none"}, "notes_on_the_results": {"notes": ["Within 1.5 eV of the Fermi level the density of states, per eV and atom and averaged over about 0.1 eV, is highest (1.08) at −1.35 eV. It stays above half of that from −1.93 to −0.98 eV, which reaches beyond those 1.5 eV. Within 1.5 eV of the Fermi level it is lowest (0.21) at −0.45 eV."]}, "run_times": {"this_property": ["Our DFT code, r²SCAN single point with density of states (24 atoms, 147 k-points, 845-point k-mesh for the density of states): 89 s on 16 vCPUs (AMD EPYC)."]}}